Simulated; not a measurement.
{"formula": "Fe(TeO3)F", "space_group": "P2_1/c", "property": "band gap and magnetic moments under pressure", "method": {"name": "r²SCAN+U (U = 2.5 eV on Fe), from cells of slightly less and more volume with the shape and atoms relaxed, at 0 K", "program": "dft", "known_error": "In our tests of r²SCAN on nine mostly stiff crystals without moments, the gap's dE/d ln V was on average 1.0 eV from the measured one and its dE/dP 7 meV per GPa, though a soft crystal's error per GPa can be many times that, and those tests say nothing of a magnet's slopes."}, "notes": ["The slopes leave out spin–orbit coupling, which can change them.", "The remaining notes are on the crystal's structure and ground state.", "In our tests on oxides, the gap in r²SCAN with a U missed measured ones by 0.5 eV on average, and was about as often too wide as too narrow.", "r²SCAN+U can choose the wrong magnetic order, or give one to a crystal that really has none."], "caution": "Some of these results are doubtful; see the notes after them.", "values": {"gap_slope_with_pressure_meV_per_GPa": -15.0, "gap_slope_with_log_volume_eV": 0.94, "least_direct_gap_slope_with_log_volume_eV": 0.9, "log_moment_slope_with_log_volume": 0.04, "hydrostatic_bulk_modulus_GPa": 62.5}, "structure": {"cell": {"a": 5.114, "b": 5.103, "c": 12.835, "beta": 105.42}, "sites": [["Fe", "4e", 0.1102, 0.2458, 0.072], ["Te", "4e", 0.3219, 0.1921, 0.832], ["O", "4e", 0.0762, 0.0787, 0.7031], ["O", "4e", 0.1221, 0.0651, 0.929], ["O", "4e", 0.4565, 0.11, 0.1569], ["F", "4e", 0.2372, 0.5627, 0.0099]], "relaxed_in": "r²SCAN+U (U = 2.5 eV on Fe)", "starting_structure": "a measured one from the Crystallography Open Database"}, "ground_state": {"method": "r²SCAN+U", "program": "dft", "energy_above_hull_meV_per_atom": 0, "band_gap_eV": 2.67, "band_gap_with_spin_orbit_eV": 2.66, "magnetic_order": "antiferromagnetic"}, "notes_on_the_results": {"notes": ["With 2% less and more volume (steps of 0.02 in ln V), and the shape and atoms relaxed, in the same magnetic order, the pressure changes by +1.31 and −1.19 GPa, which is a bulk modulus of 62.5 GPa. Each 1% of volume changes a by 0.50%, b by 0.44% and c by 0.10%, and the angles too.", "The r²SCAN+U gap changes by −20 meV when squeezed and by +17 meV when stretched, so dE/d ln V is 0.94 eV and dE/dP is −15.0 meV per GPa.", "The least direct gap changes by −20 meV when squeezed and by +16 meV when stretched, so its dE/d ln V is 0.90 eV and its dE/dP is −14.5 meV per GPa.", "The integral of the spin density's size, which is 0.79 μB per atom, changes by −0.09% when squeezed and by +0.08% when stretched, so d ln m/d ln V is 0.04.", "A slope of under 1 eV in the volume is within the method's error, so even its sign is unsure."]}, "run_times": {"this_property": ["r²SCAN+U relaxation in a fixed cell, 7 runs (24 atoms, 120 k-points, spin-polarised): from 59 s (2 steps) to 2.2 min (5 steps) on 16 vCPUs (AMD EPYC), summing to 11 min.", "r²SCAN+U single point with band energies, 3 runs (24 atoms, 120 k-points, bands at 42 k-points, spin-polarised): 49 to 57 s each on 16 vCPUs (AMD EPYC), summing to 2.6 min.", "Together these used 3.7 vCPU-hours."]}}